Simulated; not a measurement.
{"material": "Zr₃Ir on SiGe(001)", "family": "metallic compounds on silicon and germanium", "design": {"semiconductor": "SiGe", "face": "(001)", "contact": "Zr3Ir"}, "name": "Zr₃Ir on SiGe(001)", "semiconductor": "SiGe", "semiconductor_face": "(001)", "contact": "Zr3Ir", "contact_structure": "relaxed from COD 2020030", "contact_space_group": "I-42m", "spin": "none, so any magnetic order is left out", "terminating_element": null, "segregated_element": null, "method": "Periodic cells of alternating semiconductor and contact, each with two interfaces and its own orientation of the contact, which takes the strain. The learned potential PET-MAD chose each cell's endings and arrangement. Our DFT code then relaxed all but the semiconductor's middle in r²SCAN (PAW, 480 eV). A barrier joins r²SCAN's Fermi level to the bulk's HSE06 band edges through the electrostatic potential in that middle, with spin–orbit coupling in the valence edge. It and the interface energy are means of the cell's two interfaces. The interface energy is against the bulk semiconductor and the strained contact, whose strain energy is the learned potential's, at the chemical potentials given, which are in the middle of any range that is left free, and against the pure element for any added atoms. That with no reservoir has each cell at the potentials that favour it least, of those that the two crystals allow. A relaxation has settled once its forces are under 0.12 eV/Å and the next step promises under 0.03 eV, or once they are under 0.35 eV/Å and two steps have gained under 0.03 eV.", "check_against_measurements": {"summary": "This method failed its comparison with measurements on such contacts. Against published barriers of 12 compound contacts on Si and Ge, half of them sputtered nitrides and most with one reading, it was 0.30 eV off (root mean square). The difference between two contacts was 0.36 eV off, which is worse than the 0.26 eV of predicting none, and had the right sign in only 7 of 18 pairs that differ by 0.2 eV or more. Three of the nitrides, including the worst miss, had an amorphous layer at the interface, which the calculation lacks, but it fails without them too. SiGe and interface energies are unchecked. So these values are this method's, and aren't known to be a real contact's.", "properties": {}}, "notes": ["every interface is clean and at 0 K; the search lets the outer 3 to 4 Å of each crystal mix, which for a reactive metal can take up most or all of the contact, as that may be only 11 Å thick", "the search is short and can miss the lowest arrangement, and the barriers have no image lowering or band bending", "the k-mesh is shifted to leave out the zone's centre, so states at a band's very edge aren't sampled; a negative barrier means that the Fermi level lies in the band, and its size is rough", "VASP supplied the band edges' small steps from the k-mesh to the true extrema, and the spin–orbit shift", "SiGe is an ordered crystal, which stands for the alloy with equal parts"], "caution": "Some of these results are doubtful; see the notes after them.", "electron_barrier_eV": 0.45, "hole_barrier_eV": 0.59, "hse06_band_gap_eV": 1.03, "interface_energy_J_per_m2": -0.54, "interface_energy_with_no_reservoir_J_per_m2": -0.36, "values_are": "means over the cells", "cells_without_a_result": 0, "barrier_standard_error_eV": 0.13, "barrier_standard_error_is": "from these cells' scatter", "chemical_potentials_against_the_elements_eV": {"Si": 0.01, "Ge": 0.01, "Zr": -0.38, "Ir": -1.18}, "cells": [{"contact_face": "(100)", "contact_strains_percent": [3.0, -3.1], "area_angstrom2": 61.5, "formula": "Ge36Ir12Si36Zr38", "electron_barrier_eV": 0.57, "hole_barrier_eV": 0.46, "interface_energy_J_per_m2": -0.64, "depth_of_the_deepest_atom_whose_bonding_differs_from_the_bulks_angstrom": 4.2, "k_mesh": [6, 2, 1], "largest_force_eV_per_angstrom": 0.067, "relaxation_settled": true, "thickest_mixed_layer_angstrom": 5.2, "contact_atoms": 50, "contact_atoms_over_3.6_angstrom_from_the_semiconductors": 24, "structure_from_the_learned_potential": {"lattice_angstrom": [[3.921, 3.921, 0.0], [-7.841, 7.841, 0.0], [-1.927, 2.829, 40.856]], "species": ["Zr", "Zr", "Zr", "Ir", "Ir", "Zr", "Zr", "Si", "Zr", "Zr", "Ge", "Ge", "Ge", "Zr", "Zr", "Si", "Si", "Si", "Ge", "Ge", "Ge", "Ge", "Si", "Si", "Si", "Si", "Ge", "Ge", "Ge", "Ge", "Si", "Si", "Si", "Si", "Ge", "Ge", "Ge", "Ge", "Si", "Si", "Si", "Si", "Ge", "Ge", "Ge", "Ge", "Si", "Si", "Si", "Si", "Ge", "Ge", "Ge", "Ge", "Si", "Si", "Si", "Si", "Ge", "Ge", "Ge", "Ge", "Si", "Si", "Si", "Si", "Ge", "Ge", "Ge", "Ge", "Ge", "Ge", "Si", "Si", "Ge", "Si", "Zr", "Si", "Zr", "Ge", "Zr", "Si", "Si", "Si", "Zr", "Ir", "Zr", "Ge", "Ir", "Zr", "Zr", "Zr", "Si", "Ir", "Zr", "Zr", "Ir", "Zr", "Zr", "Zr", "Zr", "Zr", "Ir", "Ir", "Zr", "Zr", "Zr", "Zr", "Zr", "Zr", "Ir", "Ir", "Zr", "Zr", "Zr", "Zr", "Zr", "Zr", "Ir", "Ir", "Zr", "Zr"], "cartesian_positions_angstrom": [[1.383, 6.559, -14.113], [-4.79, 6.895, -13.427], [-4.319, 10.152, -13.416], [-0.252, 8.207, -12.466], [2.959, 5.029, -12.448], [0.551, 3.493, -12.432], [-1.729, 5.658, -12.224], [1.008, 6.324, -11.547], [-2.736, 8.701, -11.328], [-6.324, 8.315, -11.074], [-4.215, 6.335, -10.783], [-4.785, 10.758, -10.772], [-0.033, 4.762, -9.928], [-1.159, 1.855, -9.655], [-0.024, 7.697, -9.53], [-2.124, 5.896, -9.238], [-2.044, 9.887, -9.047], [1.529, 2.179, -8.959], [-2.017, 7.864, -7.614], [-5.891, 7.955, -7.686], [-1.916, 3.763, -7.669], [1.941, 4.103, -7.579], [3.918, 3.916, -6.248], [-0.01, 3.944, -6.226], [-3.902, 3.896, -6.261], [-3.968, 7.848, -6.254], [0.0, 1.96, -4.852], [0.0, 5.881, -4.852], [-3.921, 5.881, -4.852], [-3.921, 9.802, -4.852], [-1.96, 9.802, -3.465], [1.96, 1.96, -3.465], [-1.96, 1.96, -3.465], [-1.96, 5.881, -3.465], [-5.881, 7.841, -2.079], [1.96, 3.921, -2.079], [-1.96, 3.921, -2.079], [-1.96, 7.841, -2.079], [-3.921, 3.921, -0.693], [-3.921, 7.841, -0.693], [3.921, 3.921, -0.693], [0.0, 3.921, -0.693], [-3.921, 5.881, 0.693], [-3.921, 9.802, 0.693], [0.0, 1.96, 0.693], [0.0, 5.881, 0.693], [-1.96, 1.96, 2.079], [-1.96, 5.881, 2.079], [-5.881, 5.881, 2.079], [1.96, 1.96, 2.079], [-1.96, 3.921, 3.465], [-1.96, 7.841, 3.465], [-5.881, 7.841, 3.465], [1.96, 3.921, 3.465], [3.921, 3.921, 4.852], [0.0, 3.921, 4.852], [0.0, 7.841, 4.852], [-3.921, 7.841, 4.852], [0.01, 1.965, 6.265], [0.02, 5.898, 6.232], [-3.925, 5.861, 6.256], [-3.954, 9.795, 6.228], [-2.013, 9.714, 7.611], [-1.922, 5.903, 7.619], [-1.958, 2.041, 7.656], [-5.872, 9.795, 7.684], [-5.83, 7.724, 8.963], [1.987, 3.993, 8.994], [-1.909, 4.011, 9.071], [-2.058, 7.796, 9.077], [-7.78, 7.808, 10.418], [-3.913, 4.667, 10.413], [-4.043, 7.163, 10.454], [0.099, 4.102, 10.482], [0.772, 1.964, 11.62], [0.68, 5.894, 11.996], [-1.795, 7.117, 12.063], [-4.706, 10.498, 12.282], [-1.044, 3.737, 12.979], [-3.649, 5.244, 13.083], [-4.947, 7.876, 13.167], [-2.492, 9.396, 13.275], [1.751, 4.418, 13.542], [0.844, 1.804, 14.038], [0.256, 6.798, 14.686], [-2.817, 7.726, 15.05], [-4.241, 10.644, 14.995], [-2.097, 5.285, 15.17], [-1.117, 1.468, 15.489], [0.216, 3.848, 15.794], [-4.911, 5.694, 15.839], [-6.38, 8.931, 16.544], [1.317, 5.747, 17.3], [-2.9, 4.171, 17.382], [-1.364, 6.424, 17.577], [-3.654, 8.432, 17.603], [-6.266, 6.804, 17.918], [2.81, 3.633, 18.22], [-0.351, 3.091, 18.579], [-4.4, 5.394, 19.15], [-5.972, 8.686, 19.826], [0.808, 6.113, 19.907], [-2.485, 7.422, 19.939], [-0.596, 1.5, 20.787], [-3.302, 9.974, 20.741], [-1.816, 4.872, 20.802], [1.394, 3.45, 21.405], [-4.347, 7.14, 22.013], [-0.686, 7.715, 22.037], [0.547, 0.394, 23.032], [-4.837, 9.698, 23.007], [-0.197, 5.104, 23.014], [-1.674, 2.665, 23.038], [-2.781, 5.653, 23.999], [-2.273, 9.2, 23.998], [1.394, 3.492, 24.579], [0.018, 6.72, 25.256], [-5.087, 8.12, 25.284], [-0.574, 1.528, 25.278], [-2.545, 7.425, 26.137], [-1.244, 4.068, 26.281], [-3.813, 10.736, 26.275]]}, "structure_relaxed_in_r2scan": {"lattice_angstrom": [[3.921, 3.921, 0.0], [-7.841, 7.841, 0.0], [-1.905, 2.868, 40.779]], "species": ["Zr", "Zr", "Zr", "Ir", "Ir", "Zr", "Zr", "Si", "Zr", "Zr", "Ge", "Ge", "Ge", "Zr", "Zr", "Si", "Si", "Si", "Ge", "Ge", "Ge", "Ge", "Si", "Si", "Si", "Si", "Ge", "Ge", "Ge", "Ge", "Si", "Si", "Si", "Si", "Ge", "Ge", "Ge", "Ge", "Si", "Si", "Si", "Si", "Ge", "Ge", "Ge", "Ge", "Si", "Si", "Si", "Si", "Ge", "Ge", "Ge", "Ge", "Si", "Si", "Si", "Si", "Ge", "Ge", "Ge", "Ge", "Si", "Si", "Si", "Si", "Ge", "Ge", "Ge", "Ge", "Ge", "Ge", "Si", "Si", "Ge", "Si", "Zr", "Si", "Zr", "Ge", "Zr", "Si", "Si", "Si", "Zr", "Ir", "Zr", "Ge", "Ir", "Zr", "Zr", "Zr", "Si", "Ir", "Zr", "Zr", "Ir", "Zr", "Zr", "Zr", "Zr", "Zr", "Ir", "Ir", "Zr", "Zr", "Zr", "Zr", "Zr", "Zr", "Ir", "Ir", "Zr", "Zr", "Zr", "Zr", "Zr", "Zr", "Ir", "Ir", "Zr", "Zr"], "cartesian_positions_angstrom": [[1.417, 6.564, -14.127], [-4.803, 6.901, -13.409], [-4.31, 10.133, -13.39], [-0.254, 8.187, -12.486], [2.972, 5.001, -12.457], [0.551, 3.5, -12.431], [-1.749, 5.666, -12.275], [1.036, 6.337, -11.553], [-2.714, 8.669, -11.263], [-6.382, 8.275, -11.103], [-4.213, 6.296, -10.782], [-4.814, 10.671, -10.729], [-0.108, 4.764, -9.986], [-1.182, 1.776, -9.66], [-0.02, 7.719, -9.494], [-2.14, 5.956, -9.316], [-2.013, 9.886, -9.005], [1.46, 2.152, -8.916], [-2.019, 7.862, -7.591], [-5.886, 7.945, -7.666], [-1.883, 3.731, -7.686], [1.943, 4.097, -7.571], [3.913, 3.908, -6.238], [0.007, 3.945, -6.216], [-3.882, 3.902, -6.255], [-3.969, 7.848, -6.234], [0.0, 1.96, -4.852], [0.0, 5.881, -4.852], [-3.921, 5.881, -4.852], [-3.921, 9.802, -4.852], [-1.96, 9.802, -3.465], [1.96, 1.96, -3.465], [-1.96, 1.96, -3.465], [-1.96, 5.881, -3.465], [-5.881, 7.841, -2.079], [1.96, 3.921, -2.079], [-1.96, 3.921, -2.079], [-1.96, 7.841, -2.079], [-3.921, 3.921, -0.693], [-3.921, 7.841, -0.693], [3.921, 3.921, -0.693], [0.0, 3.921, -0.693], [-3.921, 5.881, 0.693], [-3.921, 9.802, 0.693], [0.0, 1.96, 0.693], [0.0, 5.881, 0.693], [-1.96, 1.96, 2.079], [-1.96, 5.881, 2.079], [-5.881, 5.881, 2.079], [1.96, 1.96, 2.079], [-1.96, 3.921, 3.465], [-1.96, 7.841, 3.465], [-5.881, 7.841, 3.465], [1.96, 3.921, 3.465], [3.921, 3.921, 4.852], [0.0, 3.921, 4.852], [0.0, 7.841, 4.852], [-3.921, 7.841, 4.852], [0.021, 1.96, 6.259], [0.02, 5.897, 6.228], [-3.92, 5.858, 6.255], [-3.95, 9.798, 6.229], [-2.007, 9.719, 7.606], [-1.922, 5.881, 7.614], [-1.948, 2.025, 7.63], [-5.866, 9.782, 7.683], [-5.834, 7.713, 8.988], [1.978, 3.989, 8.984], [-1.912, 3.979, 9.054], [-2.077, 7.785, 9.056], [-7.803, 7.829, 10.413], [-3.93, 4.546, 10.384], [-4.027, 7.092, 10.447], [0.101, 4.132, 10.453], [0.771, 1.995, 11.579], [0.672, 5.965, 12.006], [-1.841, 7.113, 12.118], [-4.671, 10.471, 12.265], [-1.016, 3.812, 12.971], [-3.684, 5.187, 13.025], [-4.989, 7.883, 13.236], [-2.475, 9.414, 13.248], [1.717, 4.411, 13.536], [0.761, 1.766, 13.977], [0.239, 6.785, 14.723], [-2.886, 7.774, 15.058], [-4.16, 10.719, 14.962], [-2.117, 5.345, 15.168], [-1.179, 1.535, 15.486], [0.154, 3.81, 15.735], [-4.882, 5.737, 15.813], [-6.295, 8.927, 16.419], [1.246, 5.66, 17.332], [-2.928, 4.134, 17.38], [-1.407, 6.39, 17.625], [-3.636, 8.475, 17.623], [-6.239, 6.862, 17.86], [2.855, 3.596, 18.223], [-0.357, 3.104, 18.521], [-4.454, 5.376, 19.124], [-5.921, 8.68, 19.817], [0.786, 6.148, 19.916], [-2.512, 7.4, 19.954], [-0.573, 1.54, 20.732], [-3.317, 10.011, 20.715], [-1.826, 4.841, 20.727], [1.387, 3.48, 21.37], [-4.413, 7.135, 22.003], [-0.653, 7.737, 22.024], [0.521, 0.404, 22.999], [-4.866, 9.7, 22.973], [-0.187, 5.133, 22.977], [-1.66, 2.699, 23.0], [-2.697, 5.686, 23.919], [-2.317, 9.22, 23.925], [1.395, 3.522, 24.556], [0.086, 6.74, 25.244], [-5.145, 8.146, 25.253], [-0.567, 1.552, 25.244], [-2.513, 7.45, 26.085], [-1.206, 4.139, 26.208], [-3.8, 10.699, 26.206]]}}, {"contact_face": "(100)", "contact_strains_percent": [3.0, -3.1], "area_angstrom2": 61.5, "formula": "Ge32Ir10Si36Zr35", "electron_barrier_eV": 0.32, "hole_barrier_eV": 0.72, "interface_energy_J_per_m2": -0.44, "rough_electron_barriers_at_the_semiconductors_upper_and_lower_faces_from_the_field_in_its_middle_eV": [0.44, 0.2], "depth_of_the_deepest_atom_whose_bonding_differs_from_the_bulks_angstrom": 4.4, "k_mesh": [6, 2, 1], "largest_force_eV_per_angstrom": 0.073, "relaxation_settled": true, "thickest_mixed_layer_angstrom": 2.4, "contact_atoms": 45, "contact_atoms_over_3.6_angstrom_from_the_semiconductors": 22, "structure_from_the_learned_potential": {"lattice_angstrom": [[-3.921, 3.921, 0.0], [-7.841, -7.841, 0.0], [-1.885, -1.298, 37.581]], "species": ["Zr", "Zr", "Zr", "Zr", "Ir", "Ir", "Zr", "Zr", "Si", "Zr", "Si", "Si", "Si", "Zr", "Ge", "Zr", "Ge", "Ge", "Ge", "Si", "Si", "Si", "Si", "Ge", "Ge", "Ge", "Ge", "Si", "Si", "Si", "Si", "Ge", "Ge", "Ge", "Ge", "Si", "Si", "Si", "Si", "Ge", "Ge", "Ge", "Ge", "Si", "Si", "Si", "Si", "Ge", "Ge", "Ge", "Ge", "Si", "Si", "Si", "Si", "Ge", "Ge", "Ge", "Ge", "Si", "Si", "Si", "Si", "Si", "Ge", "Ge", "Ge", "Ge", "Si", "Si", "Si", "Ge", "Zr", "Ge", "Ge", "Zr", "Ge", "Zr", "Si", "Si", "Si", "Zr", "Zr", "Si", "Zr", "Ir", "Ir", "Zr", "Zr", "Zr", "Zr", "Zr", "Zr", "Ir", "Ir", "Zr", "Zr", "Zr", "Zr", "Zr", "Zr", "Zr", "Ir", "Ir", "Zr", "Zr", "Zr", "Zr", "Zr", "Ir", "Ir", "Zr", "Zr"], "cartesian_positions_angstrom": [[-4.398, -2.346, -15.444], [-8.628, -4.542, -15.02], [-4.011, 3.693, -14.976], [-5.318, 0.752, -14.007], [-5.974, -3.883, -13.876], [-2.79, -0.803, -13.808], [-7.472, -1.561, -13.78], [-6.464, -6.511, -12.9], [-3.91, -2.896, -12.794], [-2.225, 1.822, -12.814], [-8.044, -4.15, -12.454], [-0.673, -0.59, -12.404], [-3.924, -0.15, -11.839], [-5.804, -3.804, -10.885], [-8.207, -2.232, -10.978], [-6.327, -0.228, -10.753], [-8.013, -6.108, -10.632], [-3.989, 1.929, -10.508], [-3.924, -1.873, -10.2], [-9.924, -2.098, -9.273], [-2.013, 1.968, -9.127], [-5.822, 1.944, -8.967], [-5.864, -1.983, -8.798], [-9.801, -3.937, -7.707], [-5.885, -4.081, -7.657], [-1.938, 0.042, -7.662], [-5.887, 0.031, -7.512], [-7.854, -3.923, -6.28], [-3.965, -3.926, -6.224], [-3.871, 0.002, -6.229], [-7.819, -7.832, -6.263], [-7.841, -1.96, -4.852], [-3.921, -1.96, -4.852], [-3.921, 1.96, -4.852], [-7.841, -5.881, -4.852], [-5.881, -5.881, -3.465], [-5.881, -1.96, -3.465], [-1.96, -1.96, -3.465], [-9.802, -5.881, -3.465], [-5.881, -3.921, -2.079], [-5.881, 0.0, -2.079], [-1.96, 0.0, -2.079], [-9.802, -3.921, -2.079], [-7.841, -3.921, -0.693], [-3.921, -3.921, -0.693], [-3.921, 0.0, -0.693], [0.0, 0.0, -0.693], [-7.841, -1.96, 0.693], [-3.921, -1.96, 0.693], [-3.921, 1.96, 0.693], [-7.841, -5.881, 0.693], [-5.881, -5.881, 2.079], [-5.881, -1.96, 2.079], [-1.96, -1.96, 2.079], [-9.802, -5.881, 2.079], [-5.881, -3.921, 3.465], [-5.881, 0.0, 3.465], [-1.96, 0.0, 3.465], [-9.802, -3.921, 3.465], [-7.841, -3.921, 4.852], [-3.921, -3.921, 4.852], [-3.921, 0.0, 4.852], [0.0, 0.0, 4.852], [-5.883, -1.059, 7.39], [-7.842, -1.969, 6.209], [-3.944, -1.953, 6.19], [-3.88, 1.96, 6.302], [-7.984, -5.889, 6.263], [-5.954, -6.006, 7.538], [-9.865, -5.783, 7.902], [-5.882, 1.305, 7.443], [-5.794, -3.794, 8.45], [-4.012, -1.983, 9.245], [-2.131, 0.244, 9.556], [-5.969, 0.109, 9.724], [-7.8, -1.981, 9.296], [-10.048, -3.83, 9.496], [-7.676, -5.251, 9.824], [-5.083, -4.173, 10.925], [-4.284, -0.122, 11.362], [-0.208, 0.386, 11.328], [-2.556, 2.029, 11.79], [-1.988, -1.698, 11.717], [-7.076, -3.335, 11.703], [-9.476, -2.726, 12.627], [-4.714, -2.332, 12.418], [-7.935, -5.392, 12.856], [-6.954, -0.734, 12.751], [-4.112, 0.53, 13.925], [-0.637, -0.164, 13.921], [-6.23, -3.688, 14.287], [-3.072, -2.331, 14.85], [-9.504, -5.028, 15.012], [-8.243, -1.706, 15.021], [-2.368, 0.247, 16.026], [-6.84, -6.306, 15.959], [-5.75, -1.058, 16.055], [-4.343, 2.208, 16.69], [-4.614, -3.838, 17.161], [-7.923, -3.483, 17.192], [-1.205, 1.396, 18.22], [-3.473, -0.884, 18.226], [-10.512, -3.984, 18.219], [-5.939, 0.584, 18.246], [-6.426, -2.017, 19.255], [-6.109, -5.335, 19.237], [-4.287, 2.217, 19.777], [-8.908, -4.237, 20.461], [-3.626, -3.123, 20.45], [-2.331, 0.247, 20.44], [-8.243, -1.734, 21.354], [-4.844, -0.44, 21.502], [-7.633, -6.898, 21.488]]}, "structure_relaxed_in_r2scan": {"lattice_angstrom": [[-3.921, 3.921, 0.0], [-7.841, -7.841, 0.0], [-1.911, -1.217, 37.465]], "species": ["Zr", "Zr", "Zr", "Zr", "Ir", "Ir", "Zr", "Zr", "Si", "Zr", "Si", "Si", "Si", "Zr", "Ge", "Zr", "Ge", "Ge", "Ge", "Si", "Si", "Si", "Si", "Ge", "Ge", "Ge", "Ge", "Si", "Si", "Si", "Si", "Ge", "Ge", "Ge", "Ge", "Si", "Si", "Si", "Si", "Ge", "Ge", "Ge", "Ge", "Si", "Si", "Si", "Si", "Ge", "Ge", "Ge", "Ge", "Si", "Si", "Si", "Si", "Ge", "Ge", "Ge", "Ge", "Si", "Si", "Si", "Si", "Si", "Ge", "Ge", "Ge", "Ge", "Si", "Si", "Si", "Ge", "Zr", "Ge", "Ge", "Zr", "Ge", "Zr", "Si", "Si", "Si", "Zr", "Zr", "Si", "Zr", "Ir", "Ir", "Zr", "Zr", "Zr", "Zr", "Zr", "Zr", "Ir", "Ir", "Zr", "Zr", "Zr", "Zr", "Zr", "Zr", "Zr", "Ir", "Ir", "Zr", "Zr", "Zr", "Zr", "Zr", "Ir", "Ir", "Zr", "Zr"], "cartesian_positions_angstrom": [[-4.346, -2.44, -15.456], [-8.623, -4.637, -14.98], [-3.93, 3.625, -14.972], [-5.291, 0.679, -14.007], [-5.987, -3.991, -13.918], [-2.772, -0.898, -13.734], [-7.413, -1.645, -13.779], [-6.465, -6.534, -12.862], [-3.94, -2.985, -12.823], [-2.162, 1.674, -12.777], [-8.017, -4.182, -12.422], [-0.617, -0.748, -12.459], [-3.986, -0.231, -11.813], [-5.73, -3.828, -10.932], [-8.182, -2.238, -10.974], [-6.363, -0.233, -10.702], [-8.003, -6.088, -10.574], [-3.993, 1.89, -10.5], [-3.965, -1.868, -10.105], [-9.939, -2.126, -9.266], [-2.028, 1.993, -9.099], [-5.844, 2.004, -8.95], [-5.88, -1.968, -8.75], [-9.81, -3.921, -7.671], [-5.881, -4.081, -7.665], [-1.941, 0.074, -7.633], [-5.919, 0.052, -7.51], [-7.847, -3.925, -6.271], [-3.975, -3.919, -6.212], [-3.899, 0.003, -6.232], [-7.828, -7.827, -6.245], [-7.841, -1.96, -4.852], [-3.921, -1.96, -4.852], [-3.921, 1.96, -4.852], [-7.841, -5.881, -4.852], [-5.881, -5.881, -3.465], [-5.881, -1.96, -3.465], [-1.96, -1.96, -3.465], [-9.802, -5.881, -3.465], [-5.881, -3.921, -2.079], [-5.881, 0.0, -2.079], [-1.96, 0.0, -2.079], [-9.802, -3.921, -2.079], [-7.841, -3.921, -0.693], [-3.921, -3.921, -0.693], [-3.921, 0.0, -0.693], [0.0, 0.0, -0.693], [-7.841, -1.96, 0.693], [-3.921, -1.96, 0.693], [-3.921, 1.96, 0.693], [-7.841, -5.881, 0.693], [-5.881, -5.881, 2.079], [-5.881, -1.96, 2.079], [-1.96, -1.96, 2.079], [-9.802, -5.881, 2.079], [-5.881, -3.921, 3.465], [-5.881, 0.0, 3.465], [-1.96, 0.0, 3.465], [-9.802, -3.921, 3.465], [-7.841, -3.921, 4.852], [-3.921, -3.921, 4.852], [-3.921, 0.0, 4.852], [0.0, 0.0, 4.852], [-5.872, -0.989, 7.399], [-7.828, -1.967, 6.223], [-3.977, -1.943, 6.182], [-3.915, 1.965, 6.3], [-8.011, -5.887, 6.273], [-5.975, -5.926, 7.503], [-9.921, -5.81, 7.947], [-5.935, 1.35, 7.444], [-5.754, -3.749, 8.383], [-4.035, -1.936, 9.218], [-2.039, 0.147, 9.501], [-6.104, 0.063, 9.85], [-7.807, -2.035, 9.259], [-9.981, -3.874, 9.594], [-7.545, -5.224, 9.836], [-4.94, -4.157, 10.891], [-4.281, -0.152, 11.327], [-0.148, 0.342, 11.256], [-2.469, 1.979, 11.732], [-1.988, -1.724, 11.702], [-6.969, -3.316, 11.666], [-9.399, -2.771, 12.564], [-4.644, -2.354, 12.454], [-7.863, -5.409, 12.766], [-6.9, -0.775, 12.857], [-4.052, 0.533, 13.885], [-0.53, -0.212, 13.86], [-6.166, -3.758, 14.266], [-2.986, -2.361, 14.891], [-9.428, -5.008, 14.951], [-8.194, -1.775, 15.031], [-2.308, 0.21, 15.959], [-6.852, -6.351, 15.889], [-5.644, -1.09, 15.988], [-4.277, 2.175, 16.63], [-4.541, -3.862, 17.14], [-7.908, -3.537, 17.174], [-1.179, 1.361, 18.162], [-3.434, -0.896, 18.172], [-10.474, -4.019, 18.157], [-5.9, 0.582, 18.188], [-6.366, -1.989, 19.155], [-6.075, -5.39, 19.136], [-4.271, 2.198, 19.729], [-8.89, -4.307, 20.42], [-3.585, -3.074, 20.419], [-2.299, 0.239, 20.381], [-8.224, -1.744, 21.246], [-4.858, -0.448, 21.413], [-7.565, -6.904, 21.392]]}}], "notes_on_the_results": {"notes": ["in all of its cells the two crystals have mixed, so the interface isn't abrupt: the barrier there is that of the mixed layer found, and not of the contact's own crystal and face, and the interface energy includes the heat of that reaction, as far as this thin cell and short search let it go", "the search could add or remove atoms at the chemical potentials given, as if from a reservoir, and the interface energy includes what that gained; had the two crystals been their only source, with pure elements left over, the same cells would give −0.36 J/m², or less if those elements reacted in turn"]}, "run_times": ["structure search with the learned potential PET-MAD, 2 runs (113 to 122 atoms): 478 to 671 s each on 16 vCPUs (AMD EPYC).", "r²SCAN relaxation in our DFT code, 2 runs (113 to 122 atoms): 113 to 136 s each on 16 vCPUs (AMD EPYC).", "r²SCAN single point in our DFT code (122 atoms): 784 s on 16 vCPUs (Intel Xeon).", "r²SCAN single point in our DFT code (113 atoms): 101 s on 16 vCPUs (AMD EPYC)."]}